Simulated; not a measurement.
{"series": "Core levels after adsorption of HfCl4 on hydroxylated amorphous oxides", "what_changes": "the oxide", "about": "These values are gathered from the members' own records, and the series may have further members that aren't given here. A pair of members is compared in the methods that have both. The methods disagree on it if two put it in opposite orders, each by more than any stated margin, and it's otherwise too close to tell if one is within that margin. Signs are counted likewise. A percentage is null where the mean size is within the margin. Agreement between methods doesn't show that they're right.", "quantities": [{"quantity": "Hf 4f7/2 binding energy from the clean face's vacuum level, in eV", "methods_and_checks": ["Plane-wave PAW DFT in VASP 6.6.1, as the difference of total energies with and without a core hole, corrected on a surface for the hole's periodic images. Each functional takes the same structure, which r²SCAN+rVV10 in our DFT code relaxed, mostly from a learned potential's proposal. Each element's binding energies are tied to one measured line, so the functionals' agreement on their size shows little, and it's their changes between members that test them. The runs have a frozen core, and on our test molecules r²SCAN's 2p shifts of Al, Si, P and S were on average 6 to 7% larger than all-electron PySCF's, by up to 0.6 eV, and some metals' were off by as large a share or more. A small shift whose initial- and final-state parts nearly cancel can be off by a larger one. A member with unlike atoms of an element gives the sort that its note names. Unless the quantity names an element, that atom can be of another element from one member to the next, as the one that binds comes first. Outside metals each face has its own zero, its vacuum level, so a change of binding energy between faces includes that of their potentials, and spectra wouldn't show it as it stands. Members can differ in their site and coverage, and their own records have the known errors."], "members": [{"member": "amorphous Al₂O₃ with 7.2 OH per nm²", "note": "4f7/2 of Hf in HfCl4, bonded to 4 Cl, and to 3 O of the surface; its sort is unchecked against measurements", "r²SCAN": 22.39, "HSE06": 22.4, "PBEsol": 21.94}, {"member": "amorphous SiO₂ with 4.1 OH per nm²", "note": "4f7/2 of Hf in HfCl4, bonded to 4 Cl, and to 2 O of the surface; its sort is unchecked against measurements", "r²SCAN": 22.99, "HSE06": 23.0, "PBEsol": 22.53}, {"member": "amorphous InGaZnO₄ with 6.9 OH per nm²", "note": "4f7/2 of Hf in HfCl4, bonded to 4 Cl, and to 2 O of the surface; its own record has a doubt; its sort is unchecked against measurements", "r²SCAN": 21.74, "HSE06": 21.8, "PBEsol": 21.27}, {"member": "amorphous HfO₂ with 6.7 OH per nm²", "note": "4f7/2 of Hf in HfCl4, bonded to 4 Cl, and to 2 O of the surface; its sort is unchecked against measurements", "r²SCAN": 21.77, "HSE06": 21.8, "PBEsol": 21.31}, {"member": "amorphous Ta₂O₅ with 4.7 OH per nm²", "note": "4f7/2 of Hf in HfCl4, bonded to 4 Cl, and to 2 O of the surface; its sort is unchecked against measurements", "r²SCAN": 21.79, "HSE06": 21.83, "PBEsol": 21.34}], "agreement": {"margin": 0.1, "all methods": {"on_each_member's_sign": {"agree": 5, "disagree": 0}, "on_each_pair's_order": {"agree": 7, "disagree": 0, "too_close_to_tell": 3}}, "HSE06 against r²SCAN": {"on_each_member's_sign": {"agree": 5, "disagree": 0}, "on_each_pair's_order": {"agree": 7, "disagree": 0, "too_close_to_tell": 3}, "mean_difference": 0.03, "mean_absolute_difference_as_percent_of_the_mean_size": 0.1, "mean_absolute_difference_in_changes_between_members_as_percent_of_their_mean_size": 4.2}, "PBEsol against r²SCAN": {"on_each_member's_sign": {"agree": 5, "disagree": 0}, "on_each_pair's_order": {"agree": 7, "disagree": 0, "too_close_to_tell": 3}, "mean_difference": -0.458, "mean_absolute_difference_as_percent_of_the_mean_size": 2.1, "mean_absolute_difference_in_changes_between_members_as_percent_of_their_mean_size": 1.6}}}, {"quantity": "shift from free HfCl4's Hf bonded to 4 Cl, in eV", "methods_and_checks": ["Plane-wave PAW DFT in VASP 6.6.1, as the difference of total energies with and without a core hole, corrected on a surface for the hole's periodic images. Each functional takes the same structure, which r²SCAN+rVV10 in our DFT code relaxed, mostly from a learned potential's proposal. Each element's binding energies are tied to one measured line, so the functionals' agreement on their size shows little, and it's their changes between members that test them. The runs have a frozen core, and on our test molecules r²SCAN's 2p shifts of Al, Si, P and S were on average 6 to 7% larger than all-electron PySCF's, by up to 0.6 eV, and some metals' were off by as large a share or more. A small shift whose initial- and final-state parts nearly cancel can be off by a larger one. A member with unlike atoms of an element gives the sort that its note names. Unless the quantity names an element, that atom can be of another element from one member to the next, as the one that binds comes first. Outside metals each face has its own zero, its vacuum level, so a change of binding energy between faces includes that of their potentials, and spectra wouldn't show it as it stands. Members can differ in their site and coverage, and their own records have the known errors."], "members": [{"member": "amorphous Al₂O₃ with 7.2 OH per nm²", "note": "4f7/2 of Hf in HfCl4, bonded to 4 Cl, and to 3 O of the surface; counted from free HfCl4's Hf bonded to 4 Cl; its sort is unchecked against measurements", "r²SCAN": -1.88, "HSE06": -1.87, "PBEsol": -1.95}, {"member": "amorphous SiO₂ with 4.1 OH per nm²", "note": "4f7/2 of Hf in HfCl4, bonded to 4 Cl, and to 2 O of the surface; counted from free HfCl4's Hf bonded to 4 Cl; its sort is unchecked against measurements", "r²SCAN": -1.27, "HSE06": -1.27, "PBEsol": -1.35}, {"member": "amorphous InGaZnO₄ with 6.9 OH per nm²", "note": "4f7/2 of Hf in HfCl4, bonded to 4 Cl, and to 2 O of the surface; counted from free HfCl4's Hf bonded to 4 Cl; its own record has a doubt; its sort is unchecked against measurements", "r²SCAN": -2.53, "HSE06": -2.47, "PBEsol": -2.62}, {"member": "amorphous HfO₂ with 6.7 OH per nm²", "note": "4f7/2 of Hf in HfCl4, bonded to 4 Cl, and to 2 O of the surface; counted from free HfCl4's Hf bonded to 4 Cl; its sort is unchecked against measurements", "r²SCAN": -2.5, "HSE06": -2.46, "PBEsol": -2.58}, {"member": "amorphous Ta₂O₅ with 4.7 OH per nm²", "note": "4f7/2 of Hf in HfCl4, bonded to 4 Cl, and to 2 O of the surface; counted from free HfCl4's Hf bonded to 4 Cl; its sort is unchecked against measurements", "r²SCAN": -2.47, "HSE06": -2.44, "PBEsol": -2.54}], "agreement": {"margin": 0.1, "all methods": {"on_each_member's_sign": {"agree": 5, "disagree": 0}, "on_each_pair's_order": {"agree": 7, "disagree": 0, "too_close_to_tell": 3}}, "HSE06 against r²SCAN": {"on_each_member's_sign": {"agree": 5, "disagree": 0}, "on_each_pair's_order": {"agree": 7, "disagree": 0, "too_close_to_tell": 3}, "mean_difference": 0.028, "mean_absolute_difference_as_percent_of_the_mean_size": 1.3, "mean_absolute_difference_in_changes_between_members_as_percent_of_their_mean_size": 4.8}, "PBEsol against r²SCAN": {"on_each_member's_sign": {"agree": 5, "disagree": 0}, "on_each_pair's_order": {"agree": 7, "disagree": 0, "too_close_to_tell": 3}, "mean_difference": -0.078, "mean_absolute_difference_as_percent_of_the_mean_size": 3.7, "mean_absolute_difference_in_changes_between_members_as_percent_of_their_mean_size": 1.6}}}, {"quantity": "Cl 2p3/2 binding energy from the clean face's vacuum level, in eV", "methods_and_checks": ["Plane-wave PAW DFT in VASP 6.6.1, as the difference of total energies with and without a core hole, corrected on a surface for the hole's periodic images. Each functional takes the same structure, which r²SCAN+rVV10 in our DFT code relaxed, mostly from a learned potential's proposal. Each element's binding energies are tied to one measured line, so the functionals' agreement on their size shows little, and it's their changes between members that test them. The runs have a frozen core, and on our test molecules r²SCAN's 2p shifts of Al, Si, P and S were on average 6 to 7% larger than all-electron PySCF's, by up to 0.6 eV, and some metals' were off by as large a share or more. A small shift whose initial- and final-state parts nearly cancel can be off by a larger one. A member with unlike atoms of an element gives the sort that its note names. Unless the quantity names an element, that atom can be of another element from one member to the next, as the one that binds comes first. Outside metals each face has its own zero, its vacuum level, so a change of binding energy between faces includes that of their potentials, and spectra wouldn't show it as it stands. Members can differ in their site and coverage, and their own records have the known errors."], "members": [{"member": "amorphous Al₂O₃ with 7.2 OH per nm²", "note": "2p3/2 of Cl in HfCl4, bonded to Hf, and to Al of the surface; its sort is unchecked against measurements", "r²SCAN": 203.75, "HSE06": 203.76, "PBEsol": 203.75}, {"member": "amorphous SiO₂ with 4.1 OH per nm²", "note": "2p3/2 of Cl in HfCl4, bonded to Hf; its sort is unchecked against measurements", "r²SCAN": 204.17, "HSE06": 204.17, "PBEsol": 204.16}, {"member": "amorphous InGaZnO₄ with 6.9 OH per nm²", "note": "2p3/2 of Cl in HfCl4, bonded to Hf, and to Zn of the surface; its own record has a doubt; its sort is unchecked against measurements", "r²SCAN": 203.62, "HSE06": 203.68, "PBEsol": 203.55}, {"member": "amorphous HfO₂ with 6.7 OH per nm²", "note": "2p3/2 of Cl in HfCl4, bonded to Hf, and to Hf of the surface; its sort is unchecked against measurements", "r²SCAN": 203.19, "HSE06": 203.23, "PBEsol": 203.18}, {"member": "amorphous Ta₂O₅ with 4.7 OH per nm²", "note": "2p3/2 of Cl in HfCl4, bonded to Hf, and to Ta of the surface; its sort is unchecked against measurements", "r²SCAN": 203.32, "HSE06": 203.37, "PBEsol": 203.31}], "agreement": {"margin": 0.1, "all methods": {"on_each_member's_sign": {"agree": 5, "disagree": 0}, "on_each_pair's_order": {"agree": 9, "disagree": 0, "too_close_to_tell": 1}}, "HSE06 against r²SCAN": {"on_each_member's_sign": {"agree": 5, "disagree": 0}, "on_each_pair's_order": {"agree": 9, "disagree": 0, "too_close_to_tell": 1}, "mean_difference": 0.032, "mean_absolute_difference_as_percent_of_the_mean_size": 0.0, "mean_absolute_difference_in_changes_between_members_as_percent_of_their_mean_size": 6.7}, "PBEsol against r²SCAN": {"on_each_member's_sign": {"agree": 5, "disagree": 0}, "on_each_pair's_order": {"agree": 10, "disagree": 0}, "mean_difference": -0.02, "mean_absolute_difference_as_percent_of_the_mean_size": 0.0, "mean_absolute_difference_in_changes_between_members_as_percent_of_their_mean_size": 5.9}}}, {"quantity": "shift from free HfCl4's Cl bonded to Hf, in eV", "methods_and_checks": ["Plane-wave PAW DFT in VASP 6.6.1, as the difference of total energies with and without a core hole, corrected on a surface for the hole's periodic images. Each functional takes the same structure, which r²SCAN+rVV10 in our DFT code relaxed, mostly from a learned potential's proposal. Each element's binding energies are tied to one measured line, so the functionals' agreement on their size shows little, and it's their changes between members that test them. The runs have a frozen core, and on our test molecules r²SCAN's 2p shifts of Al, Si, P and S were on average 6 to 7% larger than all-electron PySCF's, by up to 0.6 eV, and some metals' were off by as large a share or more. A small shift whose initial- and final-state parts nearly cancel can be off by a larger one. A member with unlike atoms of an element gives the sort that its note names. Unless the quantity names an element, that atom can be of another element from one member to the next, as the one that binds comes first. Outside metals each face has its own zero, its vacuum level, so a change of binding energy between faces includes that of their potentials, and spectra wouldn't show it as it stands. Members can differ in their site and coverage, and their own records have the known errors."], "members": [{"member": "amorphous Al₂O₃ with 7.2 OH per nm²", "note": "2p3/2 of Cl in HfCl4, bonded to Hf, and to Al of the surface; counted from free HfCl4's Cl bonded to Hf; its sort is unchecked against measurements", "r²SCAN": -2.38, "HSE06": -2.39, "PBEsol": -2.39}, {"member": "amorphous SiO₂ with 4.1 OH per nm²", "note": "2p3/2 of Cl in HfCl4, bonded to Hf; counted from free HfCl4's Cl bonded to Hf; its sort is unchecked against measurements", "r²SCAN": -1.96, "HSE06": -1.98, "PBEsol": -1.97}, {"member": "amorphous InGaZnO₄ with 6.9 OH per nm²", "note": "2p3/2 of Cl in HfCl4, bonded to Hf, and to Zn of the surface; counted from free HfCl4's Cl bonded to Hf; its own record has a doubt; its sort is unchecked against measurements", "r²SCAN": -2.51, "HSE06": -2.47, "PBEsol": -2.59}, {"member": "amorphous HfO₂ with 6.7 OH per nm²", "note": "2p3/2 of Cl in HfCl4, bonded to Hf, and to Hf of the surface; counted from free HfCl4's Cl bonded to Hf; its sort is unchecked against measurements", "r²SCAN": -2.93, "HSE06": -2.92, "PBEsol": -2.96}, {"member": "amorphous Ta₂O₅ with 4.7 OH per nm²", "note": "2p3/2 of Cl in HfCl4, bonded to Hf, and to Ta of the surface; counted from free HfCl4's Cl bonded to Hf; its sort is unchecked against measurements", "r²SCAN": -2.81, "HSE06": -2.77, "PBEsol": -2.83}], "agreement": {"margin": 0.1, "all methods": {"on_each_member's_sign": {"agree": 5, "disagree": 0}, "on_each_pair's_order": {"agree": 9, "disagree": 0, "too_close_to_tell": 1}}, "HSE06 against r²SCAN": {"on_each_member's_sign": {"agree": 5, "disagree": 0}, "on_each_pair's_order": {"agree": 9, "disagree": 0, "too_close_to_tell": 1}, "mean_difference": 0.012, "mean_absolute_difference_as_percent_of_the_mean_size": 1.0, "mean_absolute_difference_in_changes_between_members_as_percent_of_their_mean_size": 7.2}, "PBEsol against r²SCAN": {"on_each_member's_sign": {"agree": 5, "disagree": 0}, "on_each_pair's_order": {"agree": 10, "disagree": 0}, "mean_difference": -0.03, "mean_absolute_difference_as_percent_of_the_mean_size": 1.2, "mean_absolute_difference_in_changes_between_members_as_percent_of_their_mean_size": 6.8}}}, {"quantity": "shift from the substrate's own line, of a surface atom that the species has changed, in eV", "methods_and_checks": ["Plane-wave PAW DFT in VASP 6.6.1, as the difference of total energies with and without a core hole, corrected on a surface for the hole's periodic images. Each functional takes the same structure, which r²SCAN+rVV10 in our DFT code relaxed, mostly from a learned potential's proposal. Each element's binding energies are tied to one measured line, so the functionals' agreement on their size shows little, and it's their changes between members that test them. The runs have a frozen core, and on our test molecules r²SCAN's 2p shifts of Al, Si, P and S were on average 6 to 7% larger than all-electron PySCF's, by up to 0.6 eV, and some metals' were off by as large a share or more. A small shift whose initial- and final-state parts nearly cancel can be off by a larger one. A member with unlike atoms of an element gives the sort that its note names. Unless the quantity names an element, that atom can be of another element from one member to the next, as the one that binds comes first. Outside metals each face has its own zero, its vacuum level, so a change of binding energy between faces includes that of their potentials, and spectra wouldn't show it as it stands. Members can differ in their site and coverage, and their own records have the known errors."], "members": [{"member": "amorphous Al₂O₃ with 7.2 OH per nm²", "note": "1s of surface O bonded to 3 Al, and to Hf of the species; its sort is unchecked against measurements", "r²SCAN": -0.06, "HSE06": -0.03, "PBEsol": 0.0}, {"member": "amorphous SiO₂ with 4.1 OH per nm²", "note": "1s of surface O bonded to H and Si, and to Hf of the species; its sort is unchecked against measurements", "r²SCAN": 0.9, "HSE06": 0.95, "PBEsol": 0.81}, {"member": "amorphous InGaZnO₄ with 6.9 OH per nm²", "note": "2p3/2 of surface Zn bonded to 4 O, and to Cl of the species; its own record has a doubt; its sort is unchecked against measurements", "r²SCAN": 0.21, "HSE06": 0.2, "PBEsol": 0.15}, {"member": "amorphous HfO₂ with 6.7 OH per nm²", "note": "4f7/2 of surface Hf bonded to 6 O, and to Cl of the species; its sort is unchecked against measurements", "r²SCAN": 0.56, "HSE06": 0.59, "PBEsol": 0.5}, {"member": "amorphous Ta₂O₅ with 4.7 OH per nm²", "note": "4f7/2 of surface Ta bonded to 5 O, and to Cl of the species; its sort is unchecked against measurements", "r²SCAN": -0.04, "HSE06": -0.06, "PBEsol": -0.05}], "agreement": {"margin": 0.1, "all methods": {"on_each_member's_sign": {"agree": 3, "disagree": 0, "too_close_to_tell": 2}, "on_each_pair's_order": {"agree": 9, "disagree": 0, "too_close_to_tell": 1}}, "HSE06 against r²SCAN": {"on_each_member's_sign": {"agree": 3, "disagree": 0, "too_close_to_tell": 2}, "on_each_pair's_order": {"agree": 9, "disagree": 0, "too_close_to_tell": 1}, "mean_difference": 0.016, "mean_absolute_difference_as_percent_of_the_mean_size": 7.9, "mean_absolute_difference_in_changes_between_members_as_percent_of_their_mean_size": 7.1}, "PBEsol against r²SCAN": {"on_each_member's_sign": {"agree": 3, "disagree": 0, "too_close_to_tell": 2}, "on_each_pair's_order": {"agree": 9, "disagree": 0, "too_close_to_tell": 1}, "mean_difference": -0.032, "mean_absolute_difference_as_percent_of_the_mean_size": 15.8, "mean_absolute_difference_in_changes_between_members_as_percent_of_their_mean_size": 13.9}}}]}